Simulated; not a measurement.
{"series": "Loss of NMe2 from M(NH2)(NMe2)2 as a radical, in the gas", "what_changes": "the central atom, M", "about": "These values are gathered from the members' own records, and the series may have further members that aren't given here. A pair of members is compared in the methods that have both. The methods disagree on it if two put it in opposite orders, each by more than any stated margin, and it's otherwise too close to tell if one is within that margin. Signs are counted likewise. A percentage is null where the mean size is within the margin. Agreement between methods doesn't show that they're right.", "quantities": [{"quantity": "the reaction's enthalpy at 298 K, in kJ/mol", "methods_and_checks": ["Single points, in Gaussian bases, on PBE0-D3(BJ) structures, with shared vibrational and spin–orbit terms. CCSD(T) is in a triple-zeta basis, with MP2's correction to quadruple zeta. A member may never have been made. The check that follows covers only the members that are marked as within it. On 36 measured main-group bond enthalpies (nearly all to H, halogens or alkyls, and none of them to Ga or In), ωB97M-V is off by a mean of 10 kJ/mol (3.1%), and passes the marks that were set beforehand."], "members": [{"member": "B(NH2)(NMe2)2", "ωB97M-V": 464.7, "PBE0-D3(BJ)": 437.5, "r²SCAN-D4": 418.3, "ωB97M(2)": 463.0, "CCSD(T)": 458.8}, {"member": "Al(NH2)(NMe2)2", "ωB97M-V": 393.8, "PBE0-D3(BJ)": 361.1, "r²SCAN-D4": 351.4, "ωB97M(2)": 386.1, "CCSD(T)": 386.5}, {"member": "Ga(NH2)(NMe2)2", "ωB97M-V": 309.7, "PBE0-D3(BJ)": 294.5, "r²SCAN-D4": 279.4, "ωB97M(2)": 317.0, "CCSD(T)": 320.5}, {"member": "In(NH2)(NMe2)2", "ωB97M-V": 236.0, "PBE0-D3(BJ)": 213.6, "r²SCAN-D4": 191.3, "ωB97M(2)": 242.1, "CCSD(T)": 239.7}], "agreement": {"margin": 4.0, "all methods": {"on_each_member's_sign": {"agree": 4, "disagree": 0}, "on_each_pair's_order": {"agree": 6, "disagree": 0}}, "PBE0-D3(BJ) against ωB97M-V": {"on_each_member's_sign": {"agree": 4, "disagree": 0}, "on_each_pair's_order": {"agree": 6, "disagree": 0}, "mean_difference": -24.4, "mean_absolute_difference_as_percent_of_the_mean_size": 6.9, "mean_absolute_difference_in_changes_between_members_as_percent_of_their_mean_size": 7.4}, "r²SCAN-D4 against ωB97M-V": {"on_each_member's_sign": {"agree": 4, "disagree": 0}, "on_each_pair's_order": {"agree": 6, "disagree": 0}, "mean_difference": -41.0, "mean_absolute_difference_as_percent_of_the_mean_size": 11.7, "mean_absolute_difference_in_changes_between_members_as_percent_of_their_mean_size": 6.6}, "ωB97M(2) against ωB97M-V": {"on_each_member's_sign": {"agree": 4, "disagree": 0}, "on_each_pair's_order": {"agree": 6, "disagree": 0}, "mean_difference": 1.0, "mean_absolute_difference_as_percent_of_the_mean_size": 1.6, "mean_absolute_difference_in_changes_between_members_as_percent_of_their_mean_size": 6.9}, "CCSD(T) against ωB97M-V": {"on_each_member's_sign": {"agree": 4, "disagree": 0}, "on_each_pair's_order": {"agree": 6, "disagree": 0}, "mean_difference": 0.325, "mean_absolute_difference_as_percent_of_the_mean_size": 2.0, "mean_absolute_difference_in_changes_between_members_as_percent_of_their_mean_size": 8.3}}}, {"quantity": "the length of the bond that breaks, in Å", "methods_and_checks": ["Relaxed in PBE0-D3(BJ), in the DFT code. On 33 measured gas-phase bond lengths, PBE0-D3(BJ) is off by a mean of 0.009 Å (0.5%), and passes the marks that were set beforehand."], "members": [{"member": "B(NH2)(NMe2)2", "PBE0-D3(BJ)": 1.435}, {"member": "Al(NH2)(NMe2)2", "PBE0-D3(BJ)": 1.776}, {"member": "Ga(NH2)(NMe2)2", "PBE0-D3(BJ)": 1.813}, {"member": "In(NH2)(NMe2)2", "PBE0-D3(BJ)": 2.014}]}]}